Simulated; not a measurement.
{"formula": "BaB4O7", "space_group": "Pmn2_1", "property": "dielectric response", "method": {"name": "r²SCAN perturbation theory, at 0 K", "program": "dft", "known_error": "In our tests against measurements, in r²SCAN, electronic permittivities of main-group and closed-shell compounds were typically 4% too high (65 crystals), and static ones under 20 were 4% off (85, mostly measured at room temperature)."}, "notes": ["The indices and the reflectance, at normal incidence, hold well below the gap and above the vibrations, and the polarisability is by Clausius and Mossotti's relation. A single permittivity is a mean over directions, and the single index and the reflectance follow from the mean electronic permittivity. The principal indices are listed lowest first, and the birefringence is their spread.", "Tensors have x along a and y in the plane of a and b, and a Born tensor is that of the atom at its site's listed position, with a row for each direction of the field. An element's sites are numbered in the structure's order.", "The listed frequencies are harmonic, at Γ and transverse, with each degenerate set given once. Stability away from Γ wasn't calculated.", "The static permittivity is for a cell that keeps its shape, so it leaves out any part from a piezoelectric strain.", "The remaining notes are on the crystal's structure and ground state.", "The gap in r²SCAN is typically 20 to 30% too narrow, by our tests."], "values": {"static_permittivity": 9.0, "electronic_permittivity": 3.16, "ionic_permittivity": 5.84, "refractive_index": 1.78, "principal_refractive_indices": [1.777, 1.777, 1.779], "birefringence": 0.003, "reflectance_below_the_gap": 0.078, "electronic_polarisability_Å3_per_formula_unit": 10.6, "static_permittivity_tensor": [[8.35, 0, 0], [0, 9.23, 0], [0, 0, 9.44]], "electronic_permittivity_tensor": [[3.16, 0, 0], [0, 3.17, 0], [0, 0, 3.16]], "born_charges_e": [{"site": "Ba", "mean": 2.82, "tensor": [[2.77, 0, 0], [0, 2.91, -0.05], [0, -0.06, 2.77]]}, {"site": "B1", "mean": 2.61, "tensor": [[2.7, -0.04, -0.15], [0.05, 2.66, -0.07], [0.04, 0.03, 2.48]]}, {"site": "B2", "mean": 2.58, "tensor": [[2.65, -0.13, 0.07], [-0.24, 2.5, -0.07], [-0.07, -0.01, 2.59]]}, {"site": "O1", "mean": -1.89, "tensor": [[-2.75, 0, 0], [0, -1.49, -0.11], [0, -0.1, -1.42]]}, {"site": "O2", "mean": -1.86, "tensor": [[-1.89, -0.19, 0.43], [-0.2, -1.58, 0.34], [0.42, 0.28, -2.12]]}, {"site": "O3", "mean": -1.93, "tensor": [[-1.92, 0.55, 0.14], [0.64, -2.37, 0.13], [0.04, 0.12, -1.49]]}, {"site": "O4", "mean": -1.87, "tensor": [[-1.55, -0.37, -0.31], [-0.39, -1.93, 0.21], [-0.35, 0.11, -2.13]]}], "infrared_active_frequencies_cm-1": [93, 99, 142, 145, 154, 176, 253, 269, 276, 282, 295, 297, 353, 415, 418, 422, 473, 505, 507, 529, 554, 593, 594, 608, 610, 614, 641, 671, 672, 687, 737, 748, 774, 790, 790, 863, 866, 870, 915, 920, 948, 950, 976, 986, 1010, 1028, 1064, 1065, 1113, 1149, 1219, 1344], "permittivity_that_each_adds": [0.04, 0.0, 0.92, 0.97, 0.76, 0.12, 0.0, 0.0, 0.0, 0.02, 0.03, 0.04, 0.05, 0.0, 0.01, 0.01, 0.0, 0.0, 0.0, 0.04, 0.12, 0.15, 0.01, 0.1, 0.04, 0.02, 0.12, 0.02, 0.11, 0.49, 0.04, 0.48, 0.03, 0.01, 0.02, 0.02, 0.12, 0.09, 0.0, 0.06, 0.25, 0.01, 0.07, 0.18, 0.0, 0.06, 0.0, 0.07, 0.0, 0.04, 0.11, 0.0], "other_optical_frequencies_cm-1": [138, 178, 259, 332, 418, 491, 513, 588, 605, 673, 722, 779, 923, 992, 1059, 1101, 1136], "highest_polar_longitudinal_frequency_cm-1": 1346}, "measured": ["Measured on BaB4O7 (P21/c): refractive index 1.666 (powder, at 589 nm, greatest principal value, grain immersion in white light)."], "structure": {"cell": {"a": 10.951, "b": 4.52, "c": 4.301}, "sites": [["Ba", "2a", 0, 0.2199, 0], ["B", "4b", 0.1232, 0.6752, 0.4689], ["B", "4b", 0.2481, 0.8219, -0.0026], ["O", "2a", 0, 0.7529, 0.5701], ["O", "4b", 0.1377, 0.7347, 0.1404], ["O", "4b", 0.1482, 0.3656, 0.5344], ["O", "4b", 0.2174, 0.8766, 0.6441]], "relaxed_in": "r²SCAN", "starting_structure": "a calculated one from the Alexandria database"}, "ground_state": {"method": "r²SCAN", "program": "dft", "energy_above_hull_meV_per_atom": 0, "magnetic_order": "none"}, "notes_on_the_results": {"notes": ["Of the 5.84 that the ions add to the mean permittivity, 0.97 comes from the vibration at 145 cm⁻¹ (kinetic energy 51% Ba, 38% O and 12% B), 0.92 from that at 142 cm⁻¹ (52% Ba, 37% O and 11% B) and 0.76 from that at 154 cm⁻¹ (45% Ba, 42% O and 13% B). The polar vibrations' mean frequency, weighted by what each adds and taken over inverse squares, is 208 cm⁻¹.", "The lowest optical vibration's kinetic energy is 93% Ba, and the highest one's 66% B and 34% O."]}, "run_times": {"this_property": ["r²SCAN DFPT Γ-point phonons, permittivity and Born charges with their ground state (24 atoms, 48 k-points, further k-points of its own for the field's response): 33 s on 16 vCPUs (AMD EPYC)."]}}